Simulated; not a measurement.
{"formula": "CaIn2Se4", "space_group": "Cccm", "property": "relaxed structure and formation energy", "method": {"name": "r²SCAN+rVV10", "program": "dft", "known_error": "On compounds with a large volume per atom in our tests, it missed measured formation enthalpies by 0.06 eV per atom and volumes by 1.7% on average. Its competing phases and elements may have used any of our builds. Put on one zero, their energies agreed within 0.13 meV per atom in nine of ten, but about one magnetic run in fifty ended in another state."}, "notes": ["A learned potential took the relaxation's first steps, and DFT finished it. No distortion of lower symmetry was looked for, except any that an order of spins or orbitals brings, so the crystal may be unstable against one.", "The hull is built from a list of measured and predicted phases of these elements, in the same method. Most of those were relaxed by a learned potential and then loosely by DFT, which in a few left the potential's cell as it was.", "A label such as Se1 counts that element's sites, in the structure's order.", "The formation energy is relative to fcc Ca, fcc In and trigonal Se.", "Our list of phases has no other structure of this formula, so none was compared.", "The gap in r²SCAN+rVV10 is typically 20 to 30% too narrow, by our tests."], "values": {"formation_energy_eV_per_atom": -1.125, "energy_above_hull_meV_per_atom": 24, "cohesive_energy_eV_per_atom": 3.74, "band_gap_eV": 2.0, "gap_is_direct": false, "least_direct_gap_eV": 2.22, "density_g_per_cm3": 5.08, "volume_Å3_per_atom": 27.33, "magnetic_order": "none", "dimensions_of_bonding": 3, "is_polar": false, "nearest_neighbours_Å": {"In–Se": 2.56, "Ca–Se": 3.12}, "neighbours": {"Ca": "8 Se (4 at 3.12 and 4 at 3.22 Å)", "In": "4 Se (1 at 2.56, 2 at 2.61 and 1 at 2.68 Å) [InSe₄, with angles of 97, 99, 105 and 124°]", "Se1": "2 In at 2.61 Å (81° apart) and 2 Ca at 3.22 Å", "Se2": "2 In at 2.56 and 2.68 Å (83° apart) and 2 Ca at 3.12 Å"}, "shortest_distances_of_other_pairs_Å": {"In–In": 3.38, "Ca–In": 3.97}, "lowest_mixture_of_other_formulas": [{"formula": "In2Se3", "space_group": "I4_1/amd", "share_of_atoms": 0.714, "formation_energy_eV_per_atom": -0.674, "structure_is_by_analogy": true}, {"formula": "CaSe", "space_group": "Fm-3m", "share_of_atoms": 0.286, "formation_energy_eV_per_atom": -2.337, "structure_is_from": "the Materials Project"}], "energy_above_that_mixture_meV_per_atom": 24}, "structure": {"cell": {"a": 6.756, "b": 10.603, "c": 10.683}, "sites": [["Ca", "4a", 0, 0, 0.25], ["In", "8l", 0.0039, 0.2774, 0], ["Se", "8k", 0.25, 0.25, 0.1859], ["Se", "8l", 0.2147, 0.9333, 0]], "relaxed_in": "r²SCAN+rVV10", "before_relaxation": {"source": "a calculated one, made by putting other elements into a structure from the Materials Project or the Crystallography Open Database and relaxing it with the learned potential PET-OMat", "space_group": "Cccm", "cell": {"a": 6.833, "b": 10.803, "c": 10.887}, "sites": [["Ca", "4a", 0, 0, 0.25], ["In", "8l", 0.0038, 0.2781, 0], ["Se", "8k", 0.25, 0.25, 0.1846], ["Se", "8l", 0.2111, 0.932, 0]]}}, "notes_on_the_results": {"notes": ["Through its 8 Se, Ca shares edges with 2 Ca and 4 In, and corners with 4 Ca and 8 In. Through its 4 Se, In shares edges with 2 Ca and 2 In, and corners with 4 Ca.", "The relaxed crystal is itself among the listed phases, one built by analogy with a form of CaAl₂Se₄.", "No moments survive from a start with parallel spins.", "The band gap is indirect, from a point near k = (0, 0, 0.37) to a point near k = (0.5, 0, 0). The least direct gap lies at a point near k = (0, 0, 0.11). Here k is in the reciprocal axes of the conventional cell."]}, "run_times": {"relaxation_and_ground_state": ["The learned potential PET-MAD, first guess at the structure, which DFT may not use (14 atoms): 11 s on 4 vCPUs (AMD EPYC).", "r²SCAN+rVV10 single point, 2 runs (14 atoms): 27 s (32 k-points, spin-polarised) and 27 s (108 k-points) on 4 vCPUs (AMD EPYC).", "r²SCAN+rVV10 relaxation (14 atoms, 32 k-points, 6 steps): 10 s on 16 vCPUs (AMD EPYC).", "r²SCAN+rVV10 single point with band energies, 2 runs (14 atoms, 32 k-points): 10 s (bands at 23 k-points) and 11 s (bands at 55 k-points) on 16 vCPUs (AMD EPYC).", "r²SCAN+rVV10 single point with band energies (14 atoms, 32 k-points, bands at 14 k-points): 21 s on 4 vCPUs (AMD EPYC).", "Together these used 14 vCPU-minutes."]}}